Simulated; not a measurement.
{"formula": "Na3GaS3", "space_group": "P2_1/c", "property": "elastic stiffness", "method": {"name": "r²SCAN, from the stresses under strains of about 1% with the atoms relaxed, at 0 K", "program": "dft", "known_error": "In our tests of r²SCAN on semiconductors and insulators without moments, the bulk modulus was typically 6% from the measured one (167 crystals), and the shear modulus 4%, mostly too high (57)."}, "notes": ["The constants are the independent ones, in Voigt's notation, with x along a and y in the plane of a and b.", "The first three moduli are a polycrystal's, as Hill's means of Reuss's and Voigt's bounds, and they give the sound speeds and the Debye temperature. The hydrostatic bulk modulus is a single crystal's, in the limit of zero pressure. The minimum conductivity is Cahill's estimate of what vibrations alone would carry in the same solid fully disordered, at high temperature, and isn't the crystal's.", "An elastically stable crystal can still have unstable vibrations.", "The remaining notes are on the crystal's structure and ground state.", "The gap in r²SCAN is typically 20 to 30% too narrow, by our tests."], "structure": {"cell": {"a": 7.17, "b": 6.903, "c": 14.47, "beta": 118.94}, "sites": [["Na", "4e", 0.0672, 0.0365, 0.29], ["Na", "4e", 0.2722, 0.5044, 0.6104], ["Na", "4e", 0.3076, 0.0043, 0.6012], ["Ga", "4e", 0.332, 0.6416, 0.4168], ["S", "4e", 0.0491, 0.7447, 0.9258], ["S", "4e", 0.3431, 0.7417, 0.2725], ["S", "4e", 0.3538, 0.1969, 0.9302]], "relaxed_in": "r²SCAN", "starting_structure": "a calculated one from the Materials Project"}, "values": {"bulk_modulus_GPa": 28.3, "shear_modulus_GPa": 11.1, "young_modulus_GPa": 29.6, "poisson_ratio": 0.33, "elastically_stable": true, "elastic_constants_GPa": {"C11": 47.1, "C12": 14.5, "C13": 22.6, "C22": 46.5, "C23": 21.8, "C33": 45.9, "C44": 11.9, "C55": 14.7, "C66": 8.3, "C15": -1.2, "C25": 7.6, "C35": 0.0, "C46": 4.7}, "density_g_per_cm3": 2.49, "hydrostatic_bulk_modulus_GPa": 28.0, "bulk_modulus_bounds_GPa": [28.0, 28.6], "shear_modulus_bounds_GPa": [9.9, 12.4], "universal_anisotropy_index": 1.2, "bulk_over_shear_modulus": 2.54, "young_moduli_along_x_y_z_GPa": [35.3, 31.7, 29.4], "linear_compressibilities_along_x_y_z_per_TPa": [12.4, 14.6, 8.76], "longitudinal_sound_speed_km_per_s": 4.16, "transverse_sound_speed_km_per_s": 2.12, "mean_sound_speed_km_per_s": 2.37, "debye_temperature_K": 250, "minimum_lattice_thermal_conductivity_W_per_m_K": 0.59}, "ground_state": {"method": "r²SCAN", "program": "dft", "energy_above_hull_meV_per_atom": 0, "magnetic_order": "none"}, "run_times": {"this_property": ["r²SCAN relaxation in a fixed cell for the elastic constants, 9 runs (28 atoms, 36 k-points): from 38 s to 2.5 min (both of those: 4 steps) on 4 vCPUs, summing to 15 min."]}}